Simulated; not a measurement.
{"formula": "BaTa2O6", "space_group": "P4/mmm", "property": "relaxed structure and formation energy", "method": {"name": "r²SCAN", "program": "dft", "known_error": "On oxides and halides in our tests, it missed measured formation enthalpies by 0.07 eV per atom and volumes by 1% on average. Its competing phases and elements may have used any of our builds. Put on one zero, their energies agreed within 0.13 meV per atom in nine of ten, but about one magnetic run in fifty ended in another state."}, "notes": ["A learned potential took the relaxation's first steps, and DFT finished it. No distortion of lower symmetry was looked for, except any that an order of spins or orbitals brings, so the crystal may be unstable against one.", "The values with spin–orbit coupling rest on a further run, with no atom moved. All the others leave it out.", "The hull is built from a list of measured and predicted phases of these elements, in the same method. Most of those were relaxed by a learned potential and then loosely by DFT, which in a few left the potential's cell as it was.", "In our tests the cohesive energies of 22 transition metals missed by 0.4 eV per atom on average, and a compound carries its elements' errors in proportion.", "A label such as O1 counts that element's sites, in the structure's order.", "The formation energy is relative to bcc Ba, bcc Ta and O₂ molecules.", "The gap in r²SCAN is typically 20 to 30% too narrow, by our tests."], "structure": {"cell": {"a": 3.966, "c": 8.086}, "sites": [["Ba", "1a", 0, 0, 0], ["Ta", "2h", 0.5, 0.5, 0.265], ["O", "1c", 0.5, 0.5, 0], ["O", "1d", 0.5, 0.5, 0.5], ["O", "4i", 0, 0.5, 0.243]], "relaxed_in": "r²SCAN", "before_relaxation": {"source": "a calculated one from the Open Quantum Materials Database", "space_group": "P4/mmm", "cell": {"a": 3.975, "c": 8.086}, "sites": [["Ba", "1a", 0, 0, 0], ["Ta", "2h", 0.5, 0.5, 0.2644], ["O", "1c", 0.5, 0.5, 0], ["O", "1d", 0.5, 0.5, 0.5], ["O", "4i", 0, 0.5, 0.2432]]}}, "values": {"formation_energy_eV_per_atom": -3.227, "energy_above_hull_meV_per_atom": 56, "cohesive_energy_eV_per_atom": 7.12, "band_gap_eV": 2.69, "gap_is_direct": false, "least_direct_gap_eV": 3.05, "density_g_per_cm3": 7.77, "volume_Å3_per_atom": 14.13, "magnetic_order": "none", "formation_energy_with_spin_orbit_eV_per_atom": -3.223, "band_gap_with_spin_orbit_eV": 2.63, "least_direct_gap_with_spin_orbit_eV": 2.92, "dimensions_of_bonding": 3, "is_polar": false, "nearest_neighbours_Å": {"Ta–O": 1.9, "Ba–O": 2.79}, "neighbours": {"Ba": "12 O (8 at 2.79 and 4 at 2.80 Å) [BaO₁₂ cuboctahedron]", "Ta": "6 O (1 at 1.90, 4 at 1.99 and 1 at 2.14 Å) [TaO₆ octahedron, uneven bonds, angles 85 to 95°]", "O1": "2 Ta at 2.14 Å (180° apart) and 4 Ba at 2.80 Å", "O2": "2 Ta at 1.90 Å (180° apart)", "O3": "2 Ta at 1.99 Å (170° apart) and 2 Ba at 2.79 Å"}, "shortest_distances_of_other_pairs_Å": {"Ba–Ta": 3.53, "Ta–Ta": 3.8, "Ba–Ba": 3.97}, "lowest_mixture_of_other_formulas": [{"formula": "BaTa4O11", "space_group": "R32", "share_of_atoms": 0.667, "formation_energy_eV_per_atom": -3.197, "structure_is_by_analogy": true}, {"formula": "Ba5Ta4O15", "space_group": "P-3m1", "share_of_atoms": 0.333, "formation_energy_eV_per_atom": -3.315, "structure_is_from": "the Materials Project"}], "energy_above_that_mixture_meV_per_atom": 9}, "measured": ["Measured on BaTa2O6 (orthorhombic): band gap 4.1 eV.", "Measured on BaTa2O6 (tetragonal, P4/mbm): band gap 3.8 eV.", "Measured on BaTa2O6 (hexagonal, P6/mmm): density 7.65 g/cm³ (experimental density)."], "notes_on_the_results": {"notes": ["Through its 12 O, Ba shares faces with 4 Ba and 8 Ta, and corners with 4 Ba. Through its 6 O, Ta shares faces with 4 Ba, and corners with 6 Ta (Ta–O–Ta 170 to 180°).", "The crystal lies 56 meV per atom above another structure of this formula, one built by analogy with a form of BaNb₂O₆, in space group Pbam. That structure has a formation energy of −3.283 eV per atom and 13.9 Å³ per atom, and is listed with 18 atoms in its primitive cell. On its own mesh of k-points, that structure's gap is 3.5 eV in r²SCAN.", "No moments survive from a start with parallel spins.", "The band gap is indirect, from M to Γ. The least direct gap lies at Γ."]}, "run_times": {"relaxation_and_ground_state": ["The learned potential PET-MAD, first guess at the structure, which DFT may not use (9 atoms): 15 s on 4 vCPUs (AMD EPYC).", "r²SCAN single point, 3 runs (9 atoms): from 5 s (75 k-points) to 9 s (294 k-points) on 4 vCPUs (AMD EPYC), summing to 22 s.", "r²SCAN relaxation (9 atoms, 64 k-points, 5 steps): 11 s on 4 vCPUs (AMD EPYC).", "r²SCAN single point with band energies, 3 runs (9 atoms, 64 k-points): from 6 s (bands at 7 k-points) to 10 s (bands at 70 k-points) on 4 vCPUs (AMD EPYC), summing to 24 s.", "r²SCAN+SOC single point with band energies (9 atoms, 75 k-points, bands at 11 k-points): 11 s on 4 vCPUs (AMD EPYC).", "Together these used 5.5 vCPU-minutes."]}}